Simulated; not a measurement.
{"formula": "Ba6As2NBr3", "space_group": "C2/m", "property": "orbital make-up of the electronic states", "method": {"name": "r²SCAN+rVV10, with Löwdin's projections of the states", "program": "our DFT code", "known_error": "In our tests on 61 crystals, our DFT code and VASP agreed within 0.05 eV on a centre and 1 point on a share nine times in ten, but another choice of orbitals often changes a share by 10 to 60% of itself, and typically moves a centre by 0.1 eV, or by 0.3 for an early metal's d and 0.7 for a metal's p."}, "notes": ["Our DFT code projects the states on free atoms' orbitals, made orthogonal by Löwdin's method, and our own script averages over energy, so counts and shares are approximate.", "A shell's centre is the mean energy of the middle 80% of its filled states, over all its element's atoms, and its marks are the means around their 10% and 90% points. Its count includes its share of the bonds, so a formally empty shell has one too.", "What a shell has below the lowest energy that is counted, as in the 2s bands of N, O and F, is left out, so its count can be short.", "Energies are from the valence-band top, and states are counted down to −12 eV, or −17 for Ba 5p and As 4s. A shell may have gaps between its marks, so its centre is a mean and needn't be a level. Weight in a distant band can pull a mark far out, and the centre too.", "The shares of the highest filled and the lowest empty state are means over any states that are degenerate with them. Those within 0.3 eV can differ, since a flatter band nearby can outweigh that state.", "The rest of the states lies in shells that aren't named, such as most elements' outer s, or in no orbital, as between the atoms. Most metals' empty p shells aren't projected on, so their neighbours' counts and shares take in part of that weight.", "The empty d shell of Ba is projected on for the shares, and not for the counts.", "The d shell of Ba is wide enough to take in part of the neighbours' states, so its weight in the filled states can be too high.", "These states are calculated without spin–orbit coupling, which would split Ba 5p and Br 4p.", "The remaining notes are on the crystal's structure and ground state.", "The gap in r²SCAN+rVV10 is typically 20 to 30% too narrow, by our tests."], "structure": {"cell": {"a": 7.863, "b": 13.63, "c": 8.267, "beta": 108.7}, "sites": [["Ba", "4i", 0.2292, 0, 0.7959], ["Ba", "8j", 0.2198, 0.1505, 0.2066], ["As", "4g", 0, 0.3336, 0], ["N", "2a", 0, 0, 0], ["Br", "2d", 0, 0.5, 0.5], ["Br", "4h", 0, 0.1716, 0.5]], "relaxed_in": "r²SCAN+rVV10", "starting_structure": "a calculated one from the Alexandria database"}, "values": {"filled_shells": {"Ba 5p": {"electrons_per_atom": 6.0, "centre_eV": -12.85, "lower_mark_eV": -13.3, "upper_mark_eV": -12.4}, "As 4s": {"electrons_per_atom": 1.8, "centre_eV": -8.33, "lower_mark_eV": -10.0, "upper_mark_eV": -8.3}, "As 4p": {"electrons_per_atom": 4.9, "centre_eV": -0.4, "lower_mark_eV": -0.8, "upper_mark_eV": -0.1}, "N 2p": {"electrons_per_atom": 4.8, "centre_eV": -0.36, "lower_mark_eV": -0.8, "upper_mark_eV": -0.1}, "Br 4p": {"electrons_per_atom": 5.7, "centre_eV": -4.17, "lower_mark_eV": -4.5, "upper_mark_eV": -3.9}}, "shares_within_0.3_eV_of_the_valence_band_top_percent": {"As 4p": 46, "N 2p": 24, "Ba 5d": 23, "Br 4p": 1, "the rest": 5}, "shares_within_0.3_eV_of_the_conduction_band_bottom_percent": {"Ba 5d": 94, "As 4p": 1, "Br 4p": 1, "the rest": 4}, "shares_of_the_highest_filled_state_percent": {"As 4p": 69, "Ba 5d": 26, "Br 4p": 1, "the rest": 3}, "shares_of_the_lowest_empty_state_percent": {"Ba 5d": 96, "the rest": 3}}, "ground_state": {"method": "r²SCAN+rVV10", "program": "our DFT code", "energy_above_hull_meV_per_atom": 32, "magnetic_order": "none"}, "notes_on_the_results": {"notes": ["The highest energy at which Ba 5p holds most of the states is −12.55 eV, and the next band begins 1.90 eV above that."]}, "run_times": {"this_property": ["Our DFT code, r²SCAN+rVV10 single point with density of states, 2 runs (12 atoms, 4×4×4 k-mesh, 567-point k-mesh for the density of states): 65 to 72 s each on 16 vCPUs (Intel Xeon).", "Of these, the runs added for the analysis of the shells (methods run: r²SCAN+rVV10) used 17 vCPU-minutes.", "Of these, the runs added for the analysis of the band edges (methods run: r²SCAN+rVV10) used 19 vCPU-minutes.", "A calculation may also rest on runs that weren't added for it."]}}